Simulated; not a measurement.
{"material": "amorphous Al₂O₃ on monolayer MoSe₂", "family": "amorphous insulators on monolayer channels", "design": {"channel": "MoSe2", "host": "Al", "guest": null, "share": 0.5, "nitrogen": 0}, "what": "one periodic stack of amorphous Al₂O₃ and monolayer MoSe₂, with two interfaces", "formula": "Al58Mo12H8O91Se24", "method": "A stack is periodic, with one perfect trigonal prismatic sheet of 12 formula units between the two faces of a film of the insulator. The film was melted and quenched alone by the learned potential PET-MAD, with every mass set to 25 u, and four hydrogens on each face, which extra anions balance (two H₂O in an oxide). Restraints kept it within 21 Å, the anions apart, and each hydrogen on an anion near its face. That potential, with D3's dispersion, laid the sheet on the film and set the stack's height. Then r²SCAN+rVV10 relaxed its atoms for up to about eight steps at Γ, and r²SCAN at one other k-point lined up the sheet and the film's middle by the potentials at their atoms. The insulator's edges are medians over 6 cells of the glass alone, which PET-MAD quenched and r²SCAN relaxed. They are from PBE0 with 1/ε∞ of exact exchange, in one snapshot of PET-MAD's zero-point and 300 K vibrations. The sheet is cut from the 2H crystal, as r²SCAN+rVV10 relaxes that. Its edges are the free sheet's in HSE06, each moved as spin–orbit coupling moves r²SCAN's. The code is our DFT code, but for the crystal, the spin–orbit shifts and the glass's ε∞, which are VASP's.", "check_against_measurements": {"summary": "This method failed its check, against 20 barriers for holes by photoemission on MoS₂ and WS₂ of one or more layers. A change of insulator was 1.31 eV off (root mean square), where 0.5 was allowed and predicting no change gives 1.28. The values were 1.0 eV off, and the worst, one each of TiO₂ and ZnO, 2.5 eV. Three changes of channel on silica were 0.95 eV off, against 0.57. Six conduction edges by internal photoemission were from 0.4 eV too low to 1.4 eV too high. These figures are from before hydrogen was tethered to the anions in the melt. The channel's gap, which the barrier for electrons subtracts, is unchecked, as are the density, the permittivity and the bonds.", "properties": {}}, "caveats": ["The barriers rest on the dipoles of the film's faces, which the potential and the assumed amount of hydrogen set, and the standard errors leave that out. The potential feels no long-range field, and nothing keeps a film unpolarised. So a stack's barriers are for the film's middle, between faces whose own can differ by 2 eV. An insulator that is grown on a sheet may meet it quite differently, and its screening of the sheet's gap isn't included.", "A stack has a gap if r²SCAN gives it over 0.3 eV at its one k-point. The others are averaged in, and the mean is unsound if they are the majority.", "By our own rule, a cell is partly crystallised if its cations' strongest Bragg peak is over half a perfect crystal's. Glassy ones have 0.15 to 0.4 of it, and some lie between.", "The hybrid's gaps of these glasses can miss those of real films by about 2 eV either way. Silica's is 9.9 eV against a measured 8.9 (Afanas'ev and Stesmans, 2000).", "The quick quench leaves defects in some films, such as molecules of water, or silicon with under four anions."], "this_stack": {"electron_barrier_ev": 1.569, "hole_barrier_ev": 3.882, "r2scan_gap_at_one_k_point_ev": 1.992}, "mean_of_all_stacks": {"electron_barrier_ev": 1.674, "hole_barrier_ev": 3.777, "percent_with_a_gap": 100.0}, "partly_crystallised": false, "strongest_bragg_peak_of_the_cations": 0.192, "closest_pair_across_without_hydrogen": {"atoms": "Se–O", "angstrom": 2.9}, "hydrogens_on_no_anion": 0, "quench_ps": 14.4, "structure_from_learned_potential": {"lattice_angstrom": [[11.46, 0.0, 0.0], [-5.73, 9.924, 0.0], [0.0, 0.0, 26.217]], "sites_fractional": [["Mo", 0.1707, 0.6656, 0.0677], ["Se", 0.8374, 0.3324, 0.0035], ["Se", 0.8366, 0.3322, 0.1297], ["Mo", 0.3366, 0.9996, 0.0664], ["Se", 0.0055, 0.6653, 0.0045], ["Se", 0.0016, 0.6648, 0.1295], ["Mo", 0.1707, 0.1668, 0.066], ["Se", 0.8357, 0.834, 0.0051], ["Se", 0.8378, 0.834, 0.13], ["Mo", 0.3376, 0.4996, 0.0671], ["Se", 0.0029, 0.1661, 0.0036], ["Se", 0.0048, 0.1666, 0.1298], ["Mo", 0.5038, 0.8329, 0.0672], ["Se", 0.1709, 0.5, 0.0041], ["Se", 0.1706, 0.4987, 0.1305], ["Mo", 0.5037, 0.3337, 0.0664], ["Se", 0.1695, 0.9984, 0.0029], ["Se", 0.17, 0.0008, 0.1289], ["Mo", 0.6695, 0.6664, 0.0676], ["Se", 0.3377, 0.334, 0.0032], ["Se", 0.3367, 0.3321, 0.1295], ["Mo", 0.8366, 0.0007, 0.0673], ["Se", 0.5039, 0.6665, 0.004], ["Se", 0.5032, 0.6664, 0.1307], ["Mo", 0.6703, 0.1656, 0.0666], ["Se", 0.3366, 0.8317, 0.0039], ["Se", 0.3373, 0.8342, 0.1301], ["Mo", 0.8362, 0.4985, 0.0665], ["Se", 0.5037, 0.1662, 0.0034], ["Se", 0.5038, 0.1666, 0.1289], ["Mo", 0.0038, 0.8328, 0.0667], ["Se", 0.6708, 0.5014, 0.0035], ["Se", 0.6699, 0.4995, 0.1302], ["Mo", 0.0039, 0.3326, 0.0669], ["Se", 0.6696, 0.9987, 0.0038], ["Se", 0.6698, 0.9998, 0.1304], ["Al", 0.1721, 0.3373, 0.3739], ["O", 0.9354, 0.8278, 0.6065], ["Al", 0.4058, 0.8214, 0.335], ["O", 0.9218, 0.3149, 0.5691], ["Al", 0.3736, 0.2017, 0.6299], ["Al", 0.7443, 0.2372, 0.5634], ["Al", 0.1778, 0.8642, 0.7134], ["O", 0.6819, 0.4967, 0.3133], ["O", 0.5676, 0.4696, 0.8389], ["Al", 0.3437, 0.824, 0.4575], ["O", 0.6857, 0.6078, 0.5715], ["Al", 0.0335, 0.0915, 0.5107], ["O", 0.7626, 0.2971, 0.7006], ["O", 0.3144, 0.8227, 0.3886], ["Al", 0.1046, 0.1747, 0.6719], ["Al", 0.8874, 0.0246, 0.7355], ["Al", 0.1865, 0.7529, 0.8137], ["O", 0.4418, 0.2141, 0.3453], ["Al", 0.3437, 0.1957, 0.4021], ["O", 0.1485, 0.5528, 0.574], ["O", 0.3962, 0.386, 0.6614], ["O", 0.5065, 0.0001, 0.3172], ["Al", 0.3954, 0.0667, 0.3079], ["O", 0.3002, 0.18, 0.8002], ["O", 0.8721, 0.2155, 0.4577], ["O", 0.9816, 0.4946, 0.4902], ["Al", 0.3362, 0.5512, 0.2988], ["O", 0.1431, 0.7602, 0.4499], ["O", 0.5754, 0.4584, 0.3999], ["O", 0.7927, 0.4087, 0.7918], ["O", 0.7791, 0.0009, 0.2905], ["O", 0.4579, 0.6281, 0.4181], ["Al", 0.6814, 0.4041, 0.4321], ["O", 0.6282, 0.4609, 0.4876], ["O", 0.6407, 0.1376, 0.611], ["O", 0.8299, 0.677, 0.8083], ["O", 0.9553, 0.0828, 0.5699], ["Al", 0.8025, 0.4687, 0.6901], ["Al", 0.8703, 0.7684, 0.7475], ["O", 0.6646, 0.4414, 0.6505], ["Al", 0.6482, 0.6189, 0.2866], ["O", 0.4147, 0.4757, 0.4904], ["Al", 0.0391, 0.2632, 0.5766], ["O", 0.9914, 0.9656, 0.7717], ["O", 0.4764, 0.6463, 0.8477], ["Al", 0.8998, 0.1094, 0.4156], ["O", 0.98, 0.5689, 0.6748], ["O", 0.3442, 0.7004, 0.2888], ["Al", 0.9614, 0.7255, 0.8511], ["Al", 0.8714, 0.9423, 0.6125], ["O", 0.7589, 0.0764, 0.7455], ["O", 0.5493, 0.3634, 0.7511], ["O", 0.7346, 0.0487, 0.3932], ["O", 0.4997, 0.9762, 0.6874], ["O", 0.2365, 0.0238, 0.4175], ["O", 0.5182, 0.5629, 0.753], ["O", 0.3636, 0.9611, 0.4982], ["Al", 0.0991, 0.3369, 0.7778], ["O", 0.7602, 0.7419, 0.3341], ["O", 0.9012, 0.7261, 0.4921], ["Al", 0.4987, 0.3974, 0.34], ["Al", 0.4666, 0.7789, 0.8249], ["O", 0.9314, 0.0382, 0.6684], ["Al", 0.8352, 0.6423, 0.3544], ["O", 0.9648, 0.6412, 0.5806], ["O", 0.9227, 0.996, 0.4582], ["O", 0.2588, 0.3861, 0.8047], ["O", 0.4106, 0.8468, 0.5826], ["O", 0.3845, 0.2173, 0.4692], ["Al", 0.8623, 0.706, 0.5578], ["Al", 0.5826, 0.8035, 0.4168], ["O", 0.3674, 0.0917, 0.2457], ["Al", 0.1674, 0.8592, 0.3917], ["O", 0.9176, 0.7402, 0.9116], ["O", 0.7064, 0.8508, 0.593], ["O", 0.0566, 0.2068, 0.7338], ["O", 0.2079, 0.1165, 0.6518], ["O", 0.7624, 0.5812, 0.7256], ["O", 0.4682, 0.1895, 0.6816], ["O", 0.2022, 0.8237, 0.6509], ["Al", 0.589, 0.7237, 0.7258], ["O", 0.5741, 0.1372, 0.7659], ["Al", 0.4334, 0.5058, 0.8119], ["Al", 0.0167, 0.7376, 0.6398], ["O", 0.1306, 0.823, 0.2238], ["O", 0.1467, 0.316, 0.6286], ["Al", 0.8071, 0.8689, 0.2827], ["Al", 0.6482, 0.4388, 0.5847], ["O", 0.2211, 0.9316, 0.3256], ["Al", 0.0871, 0.8552, 0.2817], ["O", 0.5847, 0.6443, 0.6673], ["Al", 0.1361, 0.588, 0.7063], ["Al", 0.6619, 0.9949, 0.3315], ["Al", 0.4578, 0.3555, 0.5094], ["O", 0.1429, 0.0348, 0.5185], ["O", 0.0367, 0.1778, 0.3779], ["O", 0.7686, 0.4014, 0.5609], ["O", 0.6992, 0.7464, 0.441], ["O", 0.3234, 0.6778, 0.4941], ["O", 0.7635, 0.8369, 0.7339], ["O", 0.0845, 0.4819, 0.7603], ["Al", 0.2713, 0.0416, 0.4849], ["Al", 0.961, 0.4599, 0.8074], ["O", 0.3876, 0.0566, 0.5969], ["Al", 0.5527, 0.4764, 0.6974], ["Al", 0.7664, 0.2375, 0.7658], ["O", 0.9915, 0.9419, 0.2835], ["Al", 0.6049, 0.16, 0.6735], ["O", 0.5353, 0.9083, 0.4509], ["O", 0.8418, 0.5442, 0.4107], ["O", 0.1893, 0.4259, 0.3197], ["O", 0.0951, 0.2759, 0.5118], ["Al", 0.3224, 0.5432, 0.4603], ["O", 0.1648, 0.4328, 0.4311], ["Al", 0.3099, 0.4737, 0.6419], ["O", 0.5894, 0.9573, 0.8265], ["Al", 0.4828, 0.0164, 0.5518], ["O", 0.9263, 0.2889, 0.8075], ["O", 0.2775, 0.0083, 0.7467], ["Al", 0.5664, 0.5653, 0.4474], ["O", 0.1862, 0.7356, 0.7463], ["O", 0.7135, 0.7384, 0.2395], ["O", 0.5068, 0.8001, 0.7554], ["Al", 0.4391, 0.1833, 0.7504], ["Al", 0.6921, 0.4947, 0.7878], ["O", 0.4728, 0.3173, 0.5728], ["O", 0.5581, 0.8246, 0.3521], ["Al", 0.9754, 0.6334, 0.4588], ["O", 0.6468, 0.2419, 0.426], ["Al", 0.1582, 0.0145, 0.7908], ["Al", 0.9764, 0.4975, 0.5612], ["O", 0.0049, 0.8035, 0.7032], ["O", 0.3273, 0.7852, 0.8431], ["Al", 0.6716, 0.1129, 0.449], ["O", 0.0303, 0.6147, 0.8396], ["O", 0.4121, 0.597, 0.59], ["O", 0.3209, 0.3258, 0.3785], ["Al", 0.5747, 0.9787, 0.7529], ["O", 0.9733, 0.7991, 0.3933], ["Al", 0.5948, 0.6832, 0.6027], ["O", 0.1177, 0.8636, 0.8264], ["O", 0.9711, 0.6857, 0.3071], ["O", 0.259, 0.5676, 0.6777], ["Al", 0.8806, 0.826, 0.4437], ["O", 0.4706, 0.5156, 0.2993], ["Al", 0.0218, 0.3626, 0.4747], ["Al", 0.3764, 0.9215, 0.6366], ["O", 0.6387, 0.118, 0.5167], ["Al", 0.3167, 0.6706, 0.5639], ["H", 0.9637, 0.616, 0.2845], ["H", 0.2213, 0.8896, 0.2145], ["H", 0.434, 0.1277, 0.2191], ["H", 0.0289, 0.0244, 0.3034], ["H", 0.6023, 0.5295, 0.8678], ["H", 0.5655, 0.008, 0.8491], ["H", 0.2868, 0.2594, 0.805], ["H", 0.8502, 0.7658, 0.9156]]}, "structure_after_r2scan": {"lattice_angstrom": [[11.46, 0.0, 0.0], [-5.73, 9.924, 0.0], [0.0, 0.0, 26.217]], "sites_fractional": [["Mo", 0.1764, 0.6664, 0.0696], ["Se", 0.8438, 0.3329, 0.0052], ["Se", 0.8431, 0.334, 0.132], ["Mo", 0.3426, 0.0003, 0.0687], ["Se", 0.0119, 0.6663, 0.0056], ["Se", 0.0065, 0.6641, 0.1315], ["Mo", 0.1767, 0.1668, 0.0687], ["Se", 0.8424, 0.8355, 0.0069], ["Se", 0.8447, 0.8343, 0.1323], ["Mo", 0.3434, 0.5008, 0.0691], ["Se", 0.0098, 0.1673, 0.0058], ["Se", 0.0111, 0.1677, 0.1326], ["Mo", 0.5106, 0.8339, 0.0693], ["Se", 0.1769, 0.5008, 0.0057], ["Se", 0.1769, 0.5003, 0.133], ["Mo", 0.5101, 0.3347, 0.0686], ["Se", 0.1761, 0.9997, 0.005], ["Se", 0.1755, 0.9998, 0.1319], ["Mo", 0.6761, 0.6673, 0.0695], ["Se", 0.3431, 0.3343, 0.0054], ["Se", 0.3434, 0.3335, 0.1322], ["Mo", 0.8433, 0.0017, 0.0696], ["Se", 0.51, 0.6674, 0.0058], ["Se", 0.5098, 0.6669, 0.1329], ["Mo", 0.677, 0.1666, 0.0687], ["Se", 0.3432, 0.833, 0.0058], ["Se", 0.3441, 0.8345, 0.1321], ["Mo", 0.8424, 0.4995, 0.068], ["Se", 0.51, 0.1671, 0.0054], ["Se", 0.5103, 0.1677, 0.1314], ["Mo", 0.0101, 0.833, 0.0685], ["Se", 0.6762, 0.5017, 0.0051], ["Se", 0.6768, 0.5004, 0.1323], ["Mo", 0.0106, 0.3341, 0.0692], ["Se", 0.6767, 0.9999, 0.0056], ["Se", 0.6767, 0.0008, 0.133], ["Al", 0.1737, 0.3417, 0.3745], ["O", 0.9327, 0.8282, 0.606], ["Al", 0.4069, 0.825, 0.3343], ["O", 0.9201, 0.3163, 0.5691], ["Al", 0.3716, 0.2033, 0.6304], ["Al", 0.7425, 0.2385, 0.563], ["Al", 0.1741, 0.8639, 0.7134], ["O", 0.6809, 0.4986, 0.3135], ["O", 0.5651, 0.4692, 0.8389], ["Al", 0.3438, 0.8266, 0.457], ["O", 0.6844, 0.6083, 0.5719], ["Al", 0.03, 0.0917, 0.5097], ["O", 0.7604, 0.2982, 0.7013], ["O", 0.3172, 0.8257, 0.3884], ["Al", 0.1019, 0.1747, 0.6717], ["Al", 0.8847, 0.0245, 0.7354], ["Al", 0.183, 0.7522, 0.8137], ["O", 0.4409, 0.2152, 0.3453], ["Al", 0.3417, 0.1966, 0.4017], ["O", 0.1476, 0.5534, 0.5727], ["O", 0.394, 0.3864, 0.6615], ["O", 0.5074, 0.0024, 0.3153], ["Al", 0.3943, 0.068, 0.3077], ["O", 0.2976, 0.1789, 0.8014], ["O", 0.8682, 0.2154, 0.4583], ["O", 0.9797, 0.4954, 0.4895], ["Al", 0.3368, 0.5547, 0.299], ["O", 0.1429, 0.7604, 0.4491], ["O", 0.5746, 0.4608, 0.3995], ["O", 0.7887, 0.4067, 0.7931], ["O", 0.7833, 0.0007, 0.2897], ["O", 0.456, 0.6302, 0.4178], ["Al", 0.6794, 0.4055, 0.4318], ["O", 0.6255, 0.462, 0.4872], ["O", 0.6408, 0.1415, 0.6114], ["O", 0.828, 0.6768, 0.808], ["O", 0.953, 0.0829, 0.5692], ["Al", 0.8007, 0.4693, 0.69], ["Al", 0.868, 0.7687, 0.7477], ["O", 0.6619, 0.4401, 0.6506], ["Al", 0.6478, 0.6205, 0.2859], ["O", 0.4136, 0.4783, 0.4902], ["Al", 0.0367, 0.2635, 0.5762], ["O", 0.9887, 0.9659, 0.7717], ["O", 0.4733, 0.6462, 0.8475], ["Al", 0.8966, 0.1109, 0.4154], ["O", 0.978, 0.5693, 0.6745], ["O", 0.3449, 0.7035, 0.2883], ["Al", 0.9577, 0.7232, 0.8515], ["Al", 0.8691, 0.943, 0.6121], ["O", 0.7568, 0.0767, 0.745], ["O", 0.5463, 0.3628, 0.7512], ["O", 0.7342, 0.0546, 0.3912], ["O", 0.4982, 0.9771, 0.6871], ["O", 0.2366, 0.0244, 0.4168], ["O", 0.5163, 0.5626, 0.7532], ["O", 0.362, 0.9626, 0.4977], ["Al", 0.0963, 0.3367, 0.7778], ["O", 0.768, 0.7461, 0.3316], ["O", 0.8993, 0.7258, 0.4913], ["Al", 0.4978, 0.3992, 0.3399], ["Al", 0.4645, 0.7792, 0.8246], ["O", 0.9288, 0.038, 0.6682], ["Al", 0.8361, 0.6418, 0.3531], ["O", 0.9639, 0.6422, 0.5802], ["O", 0.9184, 0.9957, 0.4576], ["O", 0.2559, 0.3863, 0.8047], ["O", 0.4087, 0.8485, 0.5826], ["O", 0.3799, 0.2184, 0.4692], ["Al", 0.8607, 0.7061, 0.5572], ["Al", 0.5818, 0.8052, 0.4162], ["O", 0.3544, 0.092, 0.2473], ["Al", 0.1666, 0.8597, 0.3909], ["O", 0.9093, 0.7273, 0.9124], ["O", 0.7036, 0.8514, 0.5928], ["O", 0.0543, 0.2075, 0.7335], ["O", 0.2053, 0.1169, 0.6513], ["O", 0.7594, 0.5801, 0.7257], ["O", 0.4654, 0.1888, 0.6819], ["O", 0.2001, 0.8256, 0.6508], ["Al", 0.5866, 0.723, 0.7258], ["O", 0.5714, 0.1364, 0.7661], ["Al", 0.431, 0.5054, 0.8121], ["Al", 0.0144, 0.7387, 0.6393], ["O", 0.1411, 0.7935, 0.226], ["O", 0.144, 0.3159, 0.6283], ["Al", 0.8114, 0.8692, 0.2797], ["Al", 0.6463, 0.4391, 0.5849], ["O", 0.2208, 0.9283, 0.3249], ["Al", 0.0944, 0.8469, 0.2782], ["O", 0.5839, 0.6443, 0.6673], ["Al", 0.1327, 0.5876, 0.7064], ["Al", 0.6642, 0.9965, 0.3295], ["Al", 0.4558, 0.3571, 0.5093], ["O", 0.137, 0.0319, 0.5168], ["O", 0.038, 0.1853, 0.3811], ["O", 0.7665, 0.4026, 0.5604], ["O", 0.6981, 0.7471, 0.4396], ["O", 0.3256, 0.6826, 0.4943], ["O", 0.7609, 0.8366, 0.7339], ["O", 0.081, 0.4815, 0.7603], ["Al", 0.2687, 0.0422, 0.4845], ["Al", 0.9575, 0.4586, 0.8079], ["O", 0.3866, 0.0585, 0.5965], ["Al", 0.5507, 0.476, 0.6977], ["Al", 0.7636, 0.237, 0.7661], ["O", 0.9939, 0.9287, 0.2711], ["Al", 0.6035, 0.1613, 0.6738], ["O", 0.5369, 0.9119, 0.4503], ["O", 0.8404, 0.544, 0.4098], ["O", 0.1904, 0.4299, 0.3202], ["O", 0.0919, 0.2758, 0.5112], ["Al", 0.3217, 0.5466, 0.4606], ["O", 0.1647, 0.4374, 0.4314], ["Al", 0.3072, 0.4736, 0.6419], ["O", 0.5889, 0.9565, 0.826], ["Al", 0.4803, 0.0174, 0.5512], ["O", 0.924, 0.288, 0.8074], ["O", 0.2738, 0.0081, 0.7467], ["Al", 0.5646, 0.5667, 0.4468], ["O", 0.1819, 0.735, 0.7463], ["O", 0.707, 0.738, 0.2385], ["O", 0.504, 0.7998, 0.7549], ["Al", 0.4365, 0.1827, 0.7508], ["Al", 0.6894, 0.4939, 0.788], ["O", 0.4709, 0.3192, 0.5729], ["O", 0.5594, 0.8275, 0.3514], ["Al", 0.9746, 0.6347, 0.4577], ["O", 0.6432, 0.2427, 0.4261], ["Al", 0.155, 0.0143, 0.7913], ["Al", 0.9754, 0.4988, 0.5605], ["O", 0.0012, 0.8029, 0.7028], ["O", 0.3258, 0.7871, 0.8419], ["Al", 0.6687, 0.1135, 0.4486], ["O", 0.028, 0.6136, 0.8397], ["O", 0.4105, 0.5982, 0.5904], ["O", 0.3213, 0.3284, 0.3784], ["Al", 0.5729, 0.9785, 0.7527], ["O", 0.9734, 0.7987, 0.3934], ["Al", 0.5931, 0.6838, 0.6029], ["O", 0.1134, 0.8622, 0.8264], ["O", 0.9722, 0.6827, 0.3066], ["O", 0.2555, 0.567, 0.6776], ["Al", 0.8799, 0.8266, 0.4429], ["O", 0.4702, 0.518, 0.2997], ["Al", 0.0196, 0.3631, 0.4739], ["Al", 0.3746, 0.9237, 0.6365], ["O", 0.6359, 0.1187, 0.5167], ["Al", 0.316, 0.6725, 0.5639], ["H", 0.9689, 0.6117, 0.2857], ["H", 0.2347, 0.8327, 0.2174], ["H", 0.4127, 0.1269, 0.2182], ["H", 0.0468, 0.0246, 0.2651], ["H", 0.5989, 0.5242, 0.8691], ["H", 0.5701, 0.0095, 0.8494], ["H", 0.284, 0.2577, 0.8062], ["H", 0.847, 0.7587, 0.9184]]}, "definitions": "The barrier for holes is the channel's valence edge less the insulator's, and that for electrons is the insulator's conduction edge less the channel's. By our own rule, the glass's valence edge passes over one filled level for every 20 anions, which in oxides usually puts it 0.2 to 0.7 eV under the highest, and with nitrogen can put it further. Its conduction edge passes over up to as many empty levels that are spread over fewer than ten atoms.", "run_times": ["r²SCAN and HSE06 on the channel in our DFT code, 2 runs (3 to 12 atoms): 10 to 58 s each on 16 vCPUs (AMD EPYC).", "melt, quench and vibrations of the glass with PET-MAD, 6 runs (125 atoms): 1,840 to 2,189 s each on 4 vCPUs (Intel Xeon).", "r²SCAN relaxation of the glass in our DFT code, 6 runs (125 atoms): 111 to 282 s each on 16 vCPUs (AMD EPYC, Intel Xeon).", "levels of the glass in our DFT code, once with HSE06 and twice with dielectric-dependent PBE0, 6 runs (125 atoms): 141 to 354 s each on 16 vCPUs (AMD EPYC, Intel Xeon).", "melt and quench of the film with PET-MAD, 16 runs (157 atoms): 1,715 to 5,771 s each on 4 vCPUs (AMD EPYC).", "relaxation of the sheet on the film with PET-MAD and D3, 16 runs (193 atoms): 701 to 1,358 s each on 4 vCPUs (AMD EPYC).", "r²SCAN+rVV10 relaxation of the stack in our DFT code, 16 runs (193 atoms): 76 to 397 s each on 16 vCPUs (AMD EPYC, Intel Xeon)."]}